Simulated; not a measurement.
{"formula": "CaCu3Ir4O12", "space_group": "Im-3", "property": "Mössbauer parameters", "of": {"nucleus": "193Ir"}, "method": {"name": "r²SCAN", "program": "dft", "known_error": "These runs use the DFT code's usual PAW data, as the ground state did."}, "notes": ["The hyperfine field rests on the calculated magnetic order, leaves out its orbital and dipolar parts, which can be as large, and isn't given as a value. It has hardly been tested at this nucleus, and may be several times off.", "Spin–orbit coupling is left out, which can move the gradients at and beside Ir. In our tests it moved some heavy elements' by next to nothing, and Bi's in Bi₂Se₃ by over half.", "The gradients are those of the magnetic state, whose order, uneven filling of the orbitals or slight distortion can give a site a gradient or an asymmetry that the structure's symmetry forbids.", "The gradient at Ir depends on how its open d shell is filled, which spin–orbit coupling, left out here, can change. In our tests on four salts of Fe with nearly degenerate d orbitals, the splittings were mostly 1.6 to 3 times too large.", "The remaining notes are on the crystal's structure and ground state.", "r²SCAN binds monovalent Cu in oxides too weakly against divalent Cu and the metal, by about 0.1 eV for each Cu atom in our test against measurement. So it makes Cu₂O unstable against CuO and Cu, though the real one is stable.", "Without a U, r²SCAN can turn an insulating oxide or halide with moments into a metal.", "The magnetic orders were compared without spin–orbit coupling, which is strong on Ir, and can change which is lowest.", "r²SCAN can give a metal moments that are too large, or that the real one lacks, and can choose the wrong order."], "caution": "The crystal's structure or ground state is in some doubt; see the notes after the results.", "structure": {"cell": {"a": 7.458}, "sites": [["Ca", "2a", 0, 0, 0], ["Cu", "6b", 0, 0.5, 0.5], ["Ir", "8c", 0.25, 0.25, 0.25], ["O", "24g", 0, 0.1701, 0.3072]], "relaxed_in": "r²SCAN", "starting_structure": "a calculated one from the Materials Project"}, "values": {"sites": {"Ir": {"isomer_shift_mm_per_s": -1.28, "quadrupole_splitting_mm_per_s": 1.38, "Vzz_1e21_V_per_m2": 8.97, "asymmetry": 0, "Vzz_axis": "along ⟨111⟩", "contact_hyperfine_field_T": null}}}, "ground_state": {"method": "r²SCAN", "program": "dft", "energy_above_hull_meV_per_atom": 61, "magnetic_order": "ferrimagnetic", "kind_of_order_is_decided_in_this_method": false}, "notes_on_the_results": {"notes": ["The parameters are for atoms at rest. Velocities are for the γ ray of 73 keV. The splitting has the sign of eQVzz, for the ground level's tabulated quadrupole moment Q of +751 mb (Stone, IAEA, INDC(NDS)-0833, 2021).", "At Ir the calculation gives a contact hyperfine field of −42.9 T, counted as positive along the crystal's net spin moment.", "By Löwdin's projections in the DFT code, Ir's d orbitals hold 7.07 electrons, and dxy + dx²−y² − (dxz + dyz)/2 − dz² is +0.16, with z along the axis of Vzz. These counts move charge from anions to cations, so they compare only between sites with like neighbours, and to about 0.03 electron. A positive imbalance makes Vzz more positive, but uneven p orbitals, which aren't counted, often outweigh it.", "The isomer shift is against Ir metal, from the density at the nucleus by a straight line that is fitted to the measured shifts of 7 sites. So few sites make the known error itself unsure, and five of them are complex ions, which we calculated in salts of our own choice.", "The remaining notes are on the crystal's structure and ground state.", "The magnetic order is undecided, since the lowest states are too close to rank with confidence.", "Spin–orbit coupling takes the ground state's density of states at the Fermi level from 0.34 to 0.48 per eV per atom."]}, "run_times": {"this_property": ["r²SCAN single point with electric field gradients (20 atoms, 864 k-points, spin-polarised): 3.8 min on 4 vCPUs (Intel Xeon).", "r²SCAN single point with electric field gradients on a coarser k-mesh as a check (20 atoms, 8×8×8 k-mesh, spin-polarised): 2.1 min on 4 vCPUs (Intel Xeon).", "r²SCAN single point (20 atoms, 8×8×8 k-mesh, spin-polarised): 29 s on 16 vCPUs (AMD EPYC).", "Together these used 31 vCPU-minutes."]}}